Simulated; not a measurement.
{"formula": "BiMnSe2Br", "space_group": "Pnma", "property": "magnetic ground state among collinear orders", "method": {"name": "r²SCAN+rVV10", "program": "dft", "known_error": "On insulators without a U in our tests, it told rightly whether a magnet has a net moment or is an antiferromagnet in 124 of 135, missed measured ordered moments by 0.4 μB on average, and gave an order to 9 of 22 that really have none. Its competing phases and elements may have used one too. Put on one zero, their energies agreed within 0.13 meV per atom in nine of ten, but about one magnetic run in fifty ended in another state."}, "notes": ["The moments are spins alone, and a site's is that within a sphere whose radius is about 0.4 of its atom's shortest bond.", "The values with spin–orbit coupling rest on a further run, with no atom moved and the spins started along c. All the others leave it out.", "Without spin–orbit coupling, the gap in r²SCAN+rVV10 of a compound of Pb, Bi or Po can be far wider than the real one, as it is in PbTe and Bi₂Te₃.", "With spin–orbit coupling a gap in r²SCAN+rVV10 is usually too narrow, so it needn't be nearer the real one than the gap without."], "caution": "Some of these results are doubtful; see the notes after them.", "values": {"magnetic_order": "antiferromagnetic", "kind_of_order_is_decided_in_this_method": true, "net_moment_μB_per_formula_unit": 0.0, "site_moments_μB": {"Mn": [4.38, -4.38]}, "with_spin_orbit": {"sizes_of_spin_moments_μB": {"Mn": 4.37}}, "without_it_on_the_same_k_points": {"sizes_of_spin_moments_μB": {"Mn": 4.38}}, "list_of_orders": [{"order": "the ground state's order (spins opposed in all of the Mn–Mn pairs at 4.02 Å, all at 4.96 Å and half at 6.50 Å)", "energy_meV_per_magnetic_atom": -25}, {"order": "spins opposed in none of the Mn–Mn pairs at 4.02 Å, all at 4.96 Å and none at 6.50 Å", "energy_meV_per_magnetic_atom": -21}, {"order": "spins opposed in none of the Mn–Mn pairs at 4.02 Å, all at 4.96 Å and all at 6.50 Å", "energy_meV_per_magnetic_atom": -21}, {"order": "spins opposed in all of the Mn–Mn pairs at 4.02 Å, half at 4.96 Å and half at 6.50 Å", "energy_meV_per_magnetic_atom": -18.4}, {"order": "parallel spins", "energy_meV_per_magnetic_atom": 0}]}, "structure": {"cell": {"a": 9.868, "b": 4.022, "c": 12.853}, "sites": [["Bi", "4c", 0.1968, 0.25, 0.0318], ["Mn", "4c", 0.4943, 0.25, 0.76], ["Se", "4c", 0.2487, 0.25, 0.6792], ["Se", "4c", 0.445, 0.25, 0.3814], ["Br", "4c", 0.067, 0.25, 0.3897]], "relaxed_in": "r²SCAN+rVV10", "starting_structure": "a calculated one from the Open Quantum Materials Database"}, "ground_state": {"method": "r²SCAN+rVV10", "program": "dft", "energy_above_hull_meV_per_atom": 0}, "notes_on_the_results": {"notes": ["By their coarse meshes of k-points, the list's energies can be several meV off.", "Spins are opposed in all of the Mn–Mn pairs at 4.02 Å and in all at 4.94 Å. The spins form (210) layers 1.6 Å apart, two up and two down.", "This is the lowest state found from 12 collinear starts. The list's distances and energies, per Mn, are from rougher runs with fewer k-points, on the structure relaxed from parallel spins. With the two compared states relaxed and with the full k-points, this state lies 26 meV per Mn below parallel spins. The list leaves out further states, from −17.3 up.", "The ground state's band edges weren't searched for again with spin–orbit coupling, so its gap with that may be too wide."]}}